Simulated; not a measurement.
{"what": "Modifying a surface, as before an etch: added HCl, on a rearranged form of bare anatase TiO₂(001)", "coverage": "9 HCl molecules in the cell, which is 7.0 per nm², or 1 for each (1×1) cell of the unreconstructed face", "series": "The coverage changes, through 1, 2, 4, 7, 9 and 14 in the cell.", "method": "Plane-wave PAW DFT in our DFT code, with a smooth cutoff centred on 570 eV, a Γ-centred 2×2 mesh, a dipole correction, and Gaussian smearing of 0.02 eV, extrapolated to zero. Slabs and gases were relaxed in r²SCAN+rVV10. RPBE, rev-vdW-DF2 and HSE06 are single points on the r²SCAN+rVV10 structures and lattice, and of those only rev-vdW-DF2 has dispersion. The cell keeps the untreated lattice, so a modified layer can be strained. Energies have no zero-point, thermal or spin–orbit terms, and none is a barrier. Each slab's energy had a search for lower electronic states, spin-polarised ones included (a lighter one in HSE06). Each gas is the lowest of a few shapes, in each functional's own lowest spin, which needn't be the measured ground state.", "starting_surface": "Ti₃₆O₇₂, over 128.3 Å². The slab was cut from the bulk crystal, with 4 trilayers, of which the lowest 2 are held. Its back is bare and relaxed. This slab is the plain cut, which leaves out any reconstruction of the real clean face. An adsorbate can open its strained Ti–O–Ti bridges. All that, and any count in its name, describes the surface as it was first made. A further search with nothing added, on learned potentials and then in DFT, found a rearranged form, which is the start here. Its energy against the first, in eV a cell, is -0.79 in r²SCAN+rVV10, -2.06 in RPBE and -0.95 in rev-vdW-DF2. Back bonds broken: 8 Ti–O. New ones: 3 Ti–O. Atoms other than H, N, O, S and halogens that lie over 1.2 Å from the first places that they best match: 2 Ti (up to 2.6 Å). Its top, from which heights count, lies 1.7 Å above the first form's. A real surface needn't have this form.", "search": "Basin hopping with short anneals, on the learned potentials PET-MAD-XS and PET-MAD-S (1.6), which have no spin, tried 11,104 structures, with the added atoms on the surface, in its bonds and beneath it. From the lowest, 200 more were tried on another learned potential. The lowest from a search that began on the surface as it was first made was a start and a candidate too. The lowest structures at a neighbouring coverage (after a further search) and with other added elements were also tried here, first on a learned potential. The surface's own atoms could move, but none was added or lost. A structure didn't count if a molecule had come off (but for a hydride that hydrogen bonds hold), if two like added atoms had bonded, if one lay among the held atoms, or if it stood over 6 Å above the starting top. DFT calculated 21 of them and relaxed 17, with PET-MAD-S choosing the optimiser's steps. The lowest in this cell needn't be the real surface's form, nor one that it can reach.", "known_errors": "This surface's values haven't been checked against measurements. On elemental metals, r²SCAN+rVV10 overbound 14 measured adatoms by a mean 12% of their bonds (0.41 eV), and RPBE erred by 5%. Against nine measured enthalpies of reactions among main-group gases, the bare electronic energies were off by a mean 2% (0.16 eV) in r²SCAN+rVV10, 8% in RPBE, 5% in rev-vdW-DF2 and 2% in HSE06. Against four of tungsten's fluorides, which also lack spin–orbit coupling, r²SCAN+rVV10 overbound by a mean 7% (0.9 eV). Removal energies haven't been checked against measurements, and aren't etch rates. They can jump by several eV between coverages, with how well the hole heals. Of about 1,600 whose remaining atoms another calculation also reached, a fifth were over 10% lower with the rest in its lowest known form. RPBE's removal energies can be far below the others'. In one test each on Si, TiN and HfO₂, relaxing the slabs in RPBE at its own volume raised them by 1, 5 and 19% (up to 0.65 eV), which closed under a fifth of that difference. A second search, twice as hard and from another seed, ended over 0.05 eV a cell above or below the first in 3 of 78 plain overlayers, and in 33 of 76 rebuilt layers. Those 33 differed by a median 3% of the mean reaction energy (0.04 eV), and four by over 10%. On the same structures and one k-point, VASP differed from our DFT code by a mean 0.7% in both 173 reaction energies (0.01 eV) and 100 removal energies (0.03 eV). Lower structures can still have been missed. A rebuilt layer's shift of levels depends on the structure that its search ended in, which all the methods share. In 76 such layers a second search moved it by a mean 22% (0.24 eV) in r²SCAN+rVV10, and by up to 2 eV, with a change of sign. It moved 78 plain overlayers' shifts by a mean 4%, and seven of those by 0.05 to 0.5 eV.", "lowest_structure_in_r²SCAN+rVV10": "Back bonds broken in the cell: 4. Added atoms that lie beneath a neighbour, other than H on N, O or a halogen: 0. Atoms other than H, N, O, S and halogens that lie over 1.2 Å from the starting places that they best match: 2 Ti (up to 2.5 Å). Still whole: 3 of the 9 HCl. New bonds among the surface's own atoms: 6 Ti–O. These changes count from the rearranged start. Of the back bonds of the surface as it was first made it breaks fewer (3), so some may only undo that rearrangement. Formed, and still on the surface: 3 H₂O (3 bonded to an atom of the surface).", "reaction_energies_eV (negative is downhill)": [{"reaction": "HCl(g) → HCl(surface, split or whole)", "mean_from_the_starting_surface": {"r²SCAN+rVV10": -1.2, "RPBE": -0.41, "rev-vdW-DF2": -1.01, "HSE06": -0.87}, "methods_on_its_sign": "they agree", "mean_from_7_to_9_in_the_cell": {"r²SCAN+rVV10": -0.4, "RPBE": -0.06, "rev-vdW-DF2": -0.37, "HSE06": -0.2}}], "taking_off_an_atom": {"about": "The energy to take one atom of the surface into the gas, alone or with ligands from within 5 Å. PET-MAD-S ranked up to 12 unlike atoms that have enough within that reach, mostly with only their own and the nearest others, and DFT relaxed what the easiest of those left behind. That had no further search, so each value is an upper bound on its reaction's energy in this cell. A lone atom was taken from a modified site. Bonds and moves are net changes, since a like atom can drop into the hole. Only these products were tried.", "from_this_surface": [{"leaves_as": "TiCl₄(g)", "its_unpaired_electrons_in_r²SCAN+rVV10": 0, "energy_eV": {"r²SCAN+rVV10": 3.27, "RPBE": 0.61, "rev-vdW-DF2": 2.76, "HSE06": 2.0}, "methods_on_the_sign": "they agree", "bonds_cut": {"Cl–H": 1, "Ti–Cl": 3, "Ti–O": 4}, "net_bonds_gained_by_the_rest": {"O–H": 2, "Cl–H": -1}, "its_ligands": "It had 1 of its 4 ligands, and took 3 from other atoms.", "atoms_tried": 3, "largest_move_of_the_rest_Å": 2.84}, {"leaves_as": "H₂O(g)", "its_unpaired_electrons_in_r²SCAN+rVV10": 0, "energy_eV": {"r²SCAN+rVV10": 1.12, "RPBE": 0.68, "rev-vdW-DF2": 1.01, "HSE06": 0.96}, "methods_on_the_sign": "they agree", "bonds_cut": {"Ti–O": 1}, "net_bonds_gained_by_the_rest": {"Ti–Cl": 1}, "its_ligands": "It had 2 of its 2 ligands already.", "atoms_tried": 6, "largest_move_of_the_rest_Å": 1.46}]}, "the_modified_layer": {"about": "All in r²SCAN+rVV10, as means over each group. For the surface's own atoms, two numbers are the values before and after the modification. Bonds are judged by distance. A back bond joins two of the starting surface's atoms, other than H and terminal groups, and counts as broken once it's 25% longer or another atom has gone into it. ICOHP (more negative for a stronger covalent bond, and not a bond energy) and the bond order ICOBI come from our DFT code's own, still provisional projection, and compare only between bonds of the same elements. Bader's charges are left out where their basins are in doubt. Löwdin's depend on the projection, and show only trends.", "added_atoms": [{"atoms": "3 Cl, bonded to 1 H", "height_over_those_Å": 0.58, "Bader_charge_e": -0.38, "Löwdin_charge_e": -0.19, "Cl–H": {"length_Å": 1.309, "ICOHP_eV": -7.46, "ICOBI": 0.83}}, {"atoms": "3 Cl, bonded to 1 Ti", "height_over_those_Å": 2.37, "Bader_charge_e": -0.63, "Löwdin_charge_e": -0.39, "Cl–Ti": {"length_Å": 2.386, "ICOHP_eV": -3.33, "ICOBI": 0.62}}, {"atoms": "3 Cl, bonded to 2 Ti", "height_over_those_Å": 1.36, "Bader_charge_e": -0.65, "Löwdin_charge_e": -0.39, "Cl–Ti": {"length_Å": 2.52, "range_Å": [2.34, 2.7], "ICOHP_eV": -2.58, "ICOBI": 0.43}}, {"atoms": "6 H, bonded to 1 O", "height_over_those_Å": 0.41, "Bader_charge_e": 0.64, "Löwdin_charge_e": 0.41, "H–O": {"length_Å": 0.978, "ICOHP_eV": -8.91, "ICOBI": 0.72}}, {"atoms": "3 H, bonded to 1 Cl", "height_over_those_Å": -0.58, "Bader_charge_e": 0.36, "Löwdin_charge_e": 0.26, "H–Cl": {"length_Å": 1.309, "ICOHP_eV": -7.46, "ICOBI": 0.83}}], "lowest_and_highest_added_atom_over_the_starting_top_Å": [-0.9, 1.5], "mean_distance_to_the_nearest_like_added_atom_Å": {"Cl": 3.55, "H": 2.06}, "the_surface's_atoms": [{"atoms": "3 O, bonded to 2 H of the added atoms", "rise_Å": 0.8, "Bader_charge_e": [-1.11, -1.24], "change_of_Löwdin_charge_e": 0.03, "back_bonds_an_atom": {"before": 2.0, "kept": 1.0, "broken": 1.0}, "kept_back_bonds": {"to": "Ti", "length_Å": [1.819, 2.087], "ICOHP_eV": [-6.29, -3.01], "ICOBI": [1.093, 0.403]}}, {"atoms": "9 Ti, bonded to 1 Cl of the added atoms", "rise_Å": -0.3, "Bader_charge_e": [2.29, 2.31], "change_of_Löwdin_charge_e": -0.06, "back_bonds_an_atom": {"before": 4.7, "kept": 4.2, "broken": 0.4, "new": {"O": 0.4}}, "kept_back_bonds": {"to": "O", "length_Å": [1.898, 1.916], "ICOHP_eV": [-5.0, -4.71], "ICOBI": [0.799, 0.716]}}], "broken_back_bonds_in_the_cell": 4, "held_by_hydrogen_bonds_alone": {"HCl": 3}}, "levels_eV": {"about": "The edges are the highest filled and lowest empty levels on the mesh, from the vacuum over the top face. The whole slab's are often states of its untreated back, so the upper half's take only levels with a third or more of their weight above about the starting slab's middle, and can jump by 1 eV or more as a level crosses that share. They are a thin slab's, which may be surface states, and aren't the bulk's ionisation energy or electron affinity.", "edges": {"r²SCAN+rVV10": {"before": {"whole_slab": [-7.1, -4.71], "upper_half": [-7.31, -4.43]}, "after": {"whole_slab": [-7.69, -5.39], "upper_half": [-8.02, -5.39]}}, "HSE06": {"before": {"whole_slab": [-7.83, -4.29], "upper_half": [-8.03, -4.0]}, "after": {"whole_slab": [-8.41, -4.99], "upper_half": [-8.7, -4.99]}}}, "rise_of_the_vacuum_level_over_the_held_atoms'_potential": {"r²SCAN+rVV10": 0.58, "RPBE": 0.62, "rev-vdW-DF2": 0.51, "HSE06": 0.59}}, "other_structures": {"others_that_r²SCAN+rVV10_relaxed_to_within_0.01_to_0.2_eV_a_cell": 6, "some_with_other_sites_or_bonds (which needn't be the next lowest)": [{"r²SCAN+rVV10_energy_above_this_one_eV_a_cell": 0.2, "added_atoms": "7 H bonded to 1 O; 5 Cl bonded to 1 Ti; 2 Cl bonded to 1 H; 2 Cl bonded to 2 Ti; 2 H bonded to 1 Cl. Broken bonds of the surface's own: 4. New ones: 6."}, {"r²SCAN+rVV10_energy_above_this_one_eV_a_cell": 1.56, "added_atoms": "8 H bonded to 1 O; 7 Cl bonded to 1 Ti; 1 Cl bonded to 1 H; 1 Cl bonded to 2 Ti; 1 H bonded to 1 Cl. Broken bonds of the surface's own: 0. New ones: 2."}]}, "structure": {"about": "Relaxed in r²SCAN+rVV10, in Cartesian Å, and without its 81 deepest atoms.", "cell": [[11.325, 0.0, 0.0], [0.0, 11.325, 0.0], [0.0, 0.0, 28.0]], "added": ["Cl 1.11 8.46 13.35", "Cl 8.66 0.90 13.35", "Cl 4.86 4.69 13.34", "H 0.82 7.33 12.76", "H 8.37 11.09 12.76", "H 4.57 3.55 12.76", "H 2.85 9.41 12.25", "H 10.40 1.86 12.25", "H 6.61 5.64 12.25", "Cl 3.78 1.66 12.05", "Cl 0.01 5.43 12.05", "Cl 7.56 9.20 12.05", "H 10.95 3.34 11.98", "H 7.17 7.12 11.98", "H 3.40 10.90 11.98", "Cl 0.09 11.07 10.95", "Cl 7.64 3.52 10.95", "Cl 3.86 7.30 10.94"], "others": ["O 7.22 6.18 11.71", "O 11.00 2.40 11.70", "O 3.45 9.95 11.70", "O 11.25 7.57 10.07", "O 7.47 0.02 10.06", "O 3.70 3.79 10.06", "Ti 11.31 5.73 9.68", "Ti 3.76 1.96 9.68", "Ti 7.54 9.51 9.68", "Ti 7.56 5.90 9.66", "Ti 0.01 2.12 9.66", "Ti 3.78 9.67 9.66", "O 7.64 7.59 9.63", "O 3.87 0.04 9.63", "O 0.09 3.82 9.63", "Ti 11.32 9.22 9.52", "Ti 7.54 1.67 9.52", "Ti 3.77 5.45 9.51", "O 9.43 5.59 9.28", "O 5.65 9.36 9.28", "O 1.88 1.81 9.28", "O 9.45 1.82 9.24", "O 5.68 5.59 9.24", "O 1.90 9.37 9.24", "O 5.66 2.00 9.22", "O 1.89 5.77 9.22", "O 9.44 9.55 9.22"]}, "run_times": ["r²SCAN+rVV10 relaxation of the starting surface in our DFT code, with other functionals' single points, 2 runs (108 atoms): 575 to 1,186 s each on 16 vCPUs (AMD EPYC, AMD EPYC 9755).", "r²SCAN+rVV10 relaxations of a gas in our DFT code, with other functionals' single points, 3 runs (2 to 5 atoms): 163 to 800 s each on 8 vCPUs (AMD EPYC).", "relaxations with the treatment undone, on the learned potential PET-MAD-S (1.6): 31 s on 16 vCPUs (AMD EPYC 9755).", "HSE06 single points in our DFT code, from r²SCAN+rVV10's states, 2 runs (108 to 126 atoms): 47 to 123 s each on one H100.", "basin hopping on the learned potentials PET-MAD-XS and PET-MAD-S (1.6), 3 runs (126 atoms): 3,700 to 5,604 s each on 16 vCPUs (AMD EPYC).", "random changes to structures, with no calculation: 9 s on 4 vCPUs (AMD EPYC).", "relaxations with a learned potential, and not DFT, 4 runs (126 atoms): 2 to 26 s each on one shared H100.", "r²SCAN+rVV10 relaxations of a coverage's candidates in our DFT code, with other functionals' single points (126 atoms): 8,939 s on 16 vCPUs (Intel Xeon 6975P-C).", "r²SCAN+rVV10 relaxations of the surfaces that products leave behind, in our DFT code, with other functionals' single points (123 atoms): 3,596 s on 16 vCPUs (Intel Xeon 6975P-C)."]}